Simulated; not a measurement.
{"formula": "Li2CaGeO4", "space_group": "I-42m", "property": "point defect", "of": {"defect": "Na on Ca's site"}, "method": {"name": "r²SCAN supercell at one k-point, searched from several starting structures in PBEsol, corrected for its size, and set against HSE06's band edges", "program": "VASP 6.6.1, with our DFT code for the band edges and the permittivity, and pydefect 0.10.1 for the correction", "known_error": "Twenty-four acceptors' levels were 0.26 eV from measured ones on average, and mostly too deep, and localised holes were up to 0.8 eV too deep; formation energies were 0.5 eV off for Schottky and Frenkel pairs, nearly all in halides, and a like calculation of neutral oxygen vacancies was 0.8 eV off."}, "notes": ["Charges from +1 to −1 were calculated, in a supercell of 64 atoms whose images lie 9.8 Å apart. There, at one mean-value k-point, away from Γ, VASP relaxed ten defect structures with PBEsol, and then, with r²SCAN, the best at each charge that the defect held. A relaxation stops, often at its first step in the second functional, once it is predicted to gain under 4 meV more in the first or 8 meV in the second, and that gain is counted. One that runs out of steps may have up to 50 meV left. The size correction (after Kumagai and Oba) uses a static permittivity of 8.2 to 12.1 by axis.", "The remaining notes are on the crystal's structure and ground state.", "The gap in r²SCAN is typically 20 to 30% too narrow, by our tests."], "caution": "Some of these results are doubtful; see the notes after them.", "structure": {"cell": {"a": 5.124, "c": 6.583}, "sites": [["Li", "4d", 0, 0.5, 0.25], ["Ca", "2a", 0, 0, 0], ["Ge", "2b", 0, 0, 0.5], ["O", "8i", 0.2019, 0.2019, 0.3508]], "relaxed_in": "r²SCAN", "starting_structure": "a measured one from the Crystallography Open Database"}, "values": {"host_band_gap_eV": 6.17, "stable_charges": [0, -1], "further_charges_may_be_stable": true, "transition_levels": [{"charges": "0/-1", "above_valence_band_eV": 1.22, "below_conduction_band_eV": 4.95, "kind": "hole localised at the defect"}], "formation_energy_with_fermi_level_at_valence_band_top_eV": {"+1": 1.94, "0": 1.54, "-1": 2.76}, "formation_energy_with_fermi_level_in_mid_gap_eV": -0.33, "growth_for_these_energies": {"favours_the_defect": "most", "chemical_potentials_from_elements_at_0_K_eV": {"Na": -2.19, "Ca": -5.73}, "in_equilibrium_with": ["O₂ gas at 1000 K and 1 bar", "solid Li₄GeO₄ from the Materials Project", "solid Na₂GeO₃ from the Materials Project"]}, "unpaired_electrons": {"0": 1, "-1": 0}, "capture_of_a_carrier": {"charge_before": 0, "captures": "electron", "zero_phonon_line_eV": 4.95, "relaxation_energy_eV": 1.19, "mean_phonon_energy_meV": 61, "huang_rhys_factor": 19.7, "classical_barrier_to_nonradiative_capture_eV": 2.97, "emission_peak_if_radiative_eV": 3.76, "emission_width_at_300_K_eV": 0.7}}, "ground_state": {"method": "r²SCAN", "program": "our DFT code", "energy_above_hull_meV_per_atom": 0, "magnetic_order": "none"}, "notes_on_the_results": {"notes": ["Aligned by the mean electrostatic potential, HSE06's valence-band top lies 0.83 eV below r²SCAN's, and its conduction-band bottom 0.25 eV above r²SCAN's, whose gap is 5.09 eV with the supercell's settings. Unless it is said below, a deep level stays put while those edges move, so its depth changes by that edge's shift.", "At the level (0/−1) the hole is localised on a single O (one with 1 Ca, 1 Ge, 2 Li and 1 Na neighbours). Its energy is taken from the orbital that it empties, in the distorted cell with that orbital filled, since r²SCAN would spread it out, and moves with the valence-band top from r²SCAN to HSE06. It isn't known whether the defect can turn positive, since no starting structure put a second hole into the first one's distortion.", "At a charge of −1, it has 8 O at 2.43 to 2.86 Å, where Ca had 8 O at 2.37 to 2.73 Å. At a charge of 0 the defect has the localised hole. 74% of its orbital is on one O, with 9% on another O nearby. The first O's bond to Ge, of 1.77 Å, lengthens by 0.07 Å, its 2 bonds to Li, of 1.92 Å, lengthen by between 0.12 and 0.15 Å, its bond to Na, of 2.43 Å, lengthens by 0.13 Å, and its bond to Ca, of 2.60 Å, lengthens by 0.27 Å.", "At a charge of +1 it or the atoms near it can rearrange, but the best such structure that was found misses being stable by 0.40 eV where it comes nearest: it has 6 O at 2.30 to 2.64 Å and 2 Li at 2.74 to 2.78 Å, where Ca had 8 O at 2.37 to 2.73 Å (of which 2 O are now 2.84 to 3.31 Å away), and lies 0.3 Å off the site, and one O atom has moved 1.4 Å off its site, and two O have formed a bond of 1.54 Å.", "At a charge of 0 the defect can capture an electron from the conduction-band bottom, which frees 4.95 eV. The atoms then move, by 2.6 amu^½ Å in mass-weighted distance, and give 1.19 eV to phonons, so the emission peaks at 3.76 eV. Of that relaxation, 0.42 eV is the correction for the cell's size, mostly for the ions' polarisation beyond it. The motion and its forces are only those within the cell. By the forces that set off that motion, the phonons' mean energy is 61 meV, and so the Huang–Rhys factor is 20. That makes the band 0.63 eV wide at half its height in the cold, and 0.70 eV at 300 K. The two states' parabolas cross 3.0 eV up, which is the classical barrier to capture without light. Any error in HSE06's gap passes into these energies. Stiff modes rule the phonons' mean energy, so the Huang–Rhys factor is a lower bound. In our tests in GaN, this method's emission peaks were 0.15 to 0.9 eV too low.", "By this method a hole also traps itself in the perfect crystal, by 0.67 eV, so no more than the rest of its depth binds it to the defect.", "O₂ is taken as no richer than at 1000 K and 1 bar, and all else is at 0 K. With the Fermi level less than 3.41 eV below the conduction-band bottom its energy is below zero, so it would form until it had pushed the Fermi level back.", "Only the nearest neighbours are listed, so longer bonds may be left out. HSE06 often makes so wide a gap too narrow, by a few tenths of an eV or, in the widest, by over 2 eV, so levels may lie further from one edge or both than is given, and one just inside the true gap may be missed. The edges' error also passes into the formation energies of charged states, and of those with a shallow or localised carrier."]}, "run_times": {"this_property": ["Our DFT code, r²SCAN single point (8 atoms, 5×5×5 k-mesh): 5 s on 4 vCPUs (AMD EPYC).", "Our DFT code, HSE06 single point with band energies (8 atoms, 75 k-points, bands at 3 k-points): 18 s on 16 vCPUs (AMD EPYC).", "Our DFT code, r²SCAN single point with band energies (8 atoms, 6×6×6 k-mesh, bands at 4 k-points): 7 s on 4 vCPUs (AMD EPYC).", "Our DFT code, r²SCAN DFPT Γ-point phonons, permittivity and Born charges with their ground state (8 atoms, 5×5×5 k-mesh, further k-points of its own for the field's response): 22 s on 4 vCPUs (AMD EPYC).", "pydefect, finite-size charge corrections, 16 runs: 2 to 4 s each on 4 vCPUs, summing to 42 s.", "Its runs, timed or not, include those on the perfect crystal, and any on an element, but not those behind its hull of competing phases."]}}